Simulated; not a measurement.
{"series": "A molecule breaks one of a surface atom's bonds (the etchant: H₂O; the proton's relay: H₂O; the surface: Ge(110), with one H on each top Ge atom; the site: 1; the atom's end groups: (OH); the atom's bonds to the solid: 3; the kind of bond: one to the solid)", "what_changes": "the bond", "about": "These values are gathered from the members' own records, and the series may have further members that aren't given here. A pair of members is compared in the methods that have both. The methods disagree on it if two put it in opposite orders, each by more than any stated margin, and it's otherwise too close to tell if one is within that margin. Signs are counted likewise. A percentage is null where the mean size is within the margin. Agreement between methods doesn't show that they're right.", "quantities": [{"quantity": "the adsorption energy, in eV", "methods_and_checks": ["Plane-wave PAW DFT on slabs in VASP 6.6.1, with no zero-point terms. A learned potential proposed the structures, r²SCAN+rVV10 converged them, and any other method is a single point on those. Where 17 saddles from the same search were set against experiments, mostly for small molecules on silicon and metals, r²SCAN+rVV10's energy from the gas was off by 0.38 eV on average (70% of their mean size), and too low in 16. Against seven measured activation energies of eliminations from silanes, halodisilanes and germanes in the gas, r²SCAN+rVV10 with zero-point terms was off by 0.18 eV on average (8%), and missed our mark on the changes between like reactions (0.28 eV off, or about 100% of their mean size). On those molecules ωB97M-V (7%) and CCSD(T) (5%) met our marks. The highest step of one atom's removal didn't predict the measured activation energies of eight whole etches of Si and SiO₂, and missed our mark. Three of those, all by halogens or their atoms, had a stage for which no path to a stable product was found, and the other five were off by 0.8 eV on average (about 80%). These checks, and any counts of repeated searches, are from calculations in our DFT code, another code. The quickest 26 of 28 steps that were searched afresh in both codes had the same sort of outcome, though in one a search found only a part of the path. Their r²SCAN+rVV10 barriers and other energies differed by a mean 0.018 eV (under 2%), and by at most 0.05 eV but for two reaction energies (0.13 and 0.28 eV), whose searches probably found different products. The other 2 weren't compared. RPBE has no dispersion term, so can put a state that dispersion binds, as it does a large adsorbed molecule, far too high. The methods' agreement is therefore also counted without it. A value “on a cluster” is a hybrid's on the slab, corrected to the named method on a cluster that is cut from it, and so isn't independent of that hybrid's."], "members": [{"member": "to *Ge (a back bond)", "note": "Its own record lists a doubt. On its path the second molecule reacts by itself, and relays no proton, and the first only takes its place afterwards.", "r²SCAN+rVV10": -0.89, "HSE06-D3(BJ)": -0.82, "rev-vdW-DF2": -0.82, "RPBE": -0.34, "ωB97M-V on a cluster": -0.8}, {"member": "to *GeH (a chain bond)", "note": "Its own record lists a doubt.", "r²SCAN+rVV10": -0.9, "HSE06-D3(BJ)": -0.82, "rev-vdW-DF2": -0.82, "RPBE": -0.35, "ωB97M-V on a cluster": -0.79}], "agreement": {"margin": 0.03, "all methods but RPBE and ωB97M-V on a cluster": {"on_each_member's_sign": {"agree": 2, "disagree": 0}, "on_each_pair's_order": {"agree": 0, "disagree": 0, "too_close_to_tell": 1}}, "all methods": {"on_each_member's_sign": {"agree": 2, "disagree": 0}, "on_each_pair's_order": {"agree": 0, "disagree": 0, "too_close_to_tell": 1}}, "HSE06-D3(BJ) against r²SCAN+rVV10": {"on_each_member's_sign": {"agree": 2, "disagree": 0}, "on_each_pair's_order": {"agree": 0, "disagree": 0, "too_close_to_tell": 1}, "mean_difference": 0.075, "mean_absolute_difference_as_percent_of_the_mean_size": 8.4, "mean_absolute_difference_in_changes_between_members_as_percent_of_their_mean_size": null}, "rev-vdW-DF2 against r²SCAN+rVV10": {"on_each_member's_sign": {"agree": 2, "disagree": 0}, "on_each_pair's_order": {"agree": 0, "disagree": 0, "too_close_to_tell": 1}, "mean_difference": 0.075, "mean_absolute_difference_as_percent_of_the_mean_size": 8.4, "mean_absolute_difference_in_changes_between_members_as_percent_of_their_mean_size": null}, "RPBE against r²SCAN+rVV10": {"on_each_member's_sign": {"agree": 2, "disagree": 0}, "on_each_pair's_order": {"agree": 0, "disagree": 0, "too_close_to_tell": 1}, "mean_difference": 0.55, "mean_absolute_difference_as_percent_of_the_mean_size": 61.5, "mean_absolute_difference_in_changes_between_members_as_percent_of_their_mean_size": null}, "ωB97M-V on a cluster against r²SCAN+rVV10": {"on_each_member's_sign": {"agree": 2, "disagree": 0}, "on_each_pair's_order": {"agree": 0, "disagree": 0, "too_close_to_tell": 1}, "mean_difference": 0.1, "mean_absolute_difference_as_percent_of_the_mean_size": 11.2, "mean_absolute_difference_in_changes_between_members_as_percent_of_their_mean_size": null}}}, {"quantity": "the reaction energy, in eV", "methods_and_checks": ["Plane-wave PAW DFT on slabs in VASP 6.6.1, with no zero-point terms. A learned potential proposed the structures, r²SCAN+rVV10 converged them, and any other method is a single point on those. Where 17 saddles from the same search were set against experiments, mostly for small molecules on silicon and metals, r²SCAN+rVV10's energy from the gas was off by 0.38 eV on average (70% of their mean size), and too low in 16. Against seven measured activation energies of eliminations from silanes, halodisilanes and germanes in the gas, r²SCAN+rVV10 with zero-point terms was off by 0.18 eV on average (8%), and missed our mark on the changes between like reactions (0.28 eV off, or about 100% of their mean size). On those molecules ωB97M-V (7%) and CCSD(T) (5%) met our marks. The highest step of one atom's removal didn't predict the measured activation energies of eight whole etches of Si and SiO₂, and missed our mark. Three of those, all by halogens or their atoms, had a stage for which no path to a stable product was found, and the other five were off by 0.8 eV on average (about 80%). These checks, and any counts of repeated searches, are from calculations in our DFT code, another code. The quickest 26 of 28 steps that were searched afresh in both codes had the same sort of outcome, though in one a search found only a part of the path. Their r²SCAN+rVV10 barriers and other energies differed by a mean 0.018 eV (under 2%), and by at most 0.05 eV but for two reaction energies (0.13 and 0.28 eV), whose searches probably found different products. The other 2 weren't compared. RPBE has no dispersion term, so can put a state that dispersion binds, as it does a large adsorbed molecule, far too high. The methods' agreement is therefore also counted without it. A value “on a cluster” is a hybrid's on the slab, corrected to the named method on a cluster that is cut from it, and so isn't independent of that hybrid's."], "members": [{"member": "to *Ge (a back bond)", "note": "Its own record lists a doubt. On its path the second molecule reacts by itself, and relays no proton, and the first only takes its place afterwards.", "r²SCAN+rVV10": 0.34, "HSE06-D3(BJ)": 0.49, "rev-vdW-DF2": 0.36, "RPBE": 0.58, "ωB97M-V on a cluster": 0.38}, {"member": "to *GeH (a chain bond)", "note": "Its own record lists a doubt.", "r²SCAN+rVV10": 0.85, "HSE06-D3(BJ)": 0.99, "rev-vdW-DF2": 0.94, "RPBE": 1.51, "ωB97M-V on a cluster": 0.88}], "agreement": {"margin": 0.03, "all methods but RPBE and ωB97M-V on a cluster": {"on_each_member's_sign": {"agree": 2, "disagree": 0}, "on_each_pair's_order": {"agree": 1, "disagree": 0}}, "all methods": {"on_each_member's_sign": {"agree": 2, "disagree": 0}, "on_each_pair's_order": {"agree": 1, "disagree": 0}}, "HSE06-D3(BJ) against r²SCAN+rVV10": {"on_each_member's_sign": {"agree": 2, "disagree": 0}, "on_each_pair's_order": {"agree": 1, "disagree": 0}, "mean_difference": 0.145, "mean_absolute_difference_as_percent_of_the_mean_size": 24.4, "mean_absolute_difference_in_changes_between_members_as_percent_of_their_mean_size": 2.0}, "rev-vdW-DF2 against r²SCAN+rVV10": {"on_each_member's_sign": {"agree": 2, "disagree": 0}, "on_each_pair's_order": {"agree": 1, "disagree": 0}, "mean_difference": 0.055, "mean_absolute_difference_as_percent_of_the_mean_size": 9.2, "mean_absolute_difference_in_changes_between_members_as_percent_of_their_mean_size": 13.7}, "RPBE against r²SCAN+rVV10": {"on_each_member's_sign": {"agree": 2, "disagree": 0}, "on_each_pair's_order": {"agree": 1, "disagree": 0}, "mean_difference": 0.45, "mean_absolute_difference_as_percent_of_the_mean_size": 75.6, "mean_absolute_difference_in_changes_between_members_as_percent_of_their_mean_size": 82.4}, "ωB97M-V on a cluster against r²SCAN+rVV10": {"on_each_member's_sign": {"agree": 2, "disagree": 0}, "on_each_pair's_order": {"agree": 1, "disagree": 0}, "mean_difference": 0.035, "mean_absolute_difference_as_percent_of_the_mean_size": 5.9, "mean_absolute_difference_in_changes_between_members_as_percent_of_their_mean_size": 2.0}}}]}